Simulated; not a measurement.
{"formula": "Li3Y2BiSe6", "space_group": "C2/m", "property": "effective masses", "method": {"name": "r²SCAN without spin–orbit coupling or phonons, as the bare bands' conductivity masses, averaged over each edge's carriers at 300 K", "program": "The DFT code and BoltzTraP2 26.3.1", "known_error": "Without spin–orbit coupling, masses in compounds of Tl, Pb, Bi, Po or At can be far off, and in our tests on two lead chalcogenides were about four times the measured ones or more."}, "notes": ["A carrier's mass is the harmonic mean over directions.", "The distance to the next band is the least at one k-point, among the states within 0.1 eV of the edge.", "Spin–orbit coupling on its heavy atoms can change the masses markedly.", "Coordinates of k are in the reciprocal axes of the conventional cell.", "The remaining notes are on the crystal's structure and ground state.", "Without spin–orbit coupling, the gap in r²SCAN of a compound of Pb, Bi or Po can be far wider than the real one, as it is in PbTe and Bi₂Te₃.", "With spin–orbit coupling a gap in r²SCAN is usually too narrow, so it needn't be nearer the real one than the gap without."], "values": {"electron_mass_mₑ": 0.66, "electron_masses_by_direction_mₑ": {"at 5° from [101]": 0.56, "along b": 0.67, "at 3° from [10−1]": 0.8}, "electron_density_of_states_mass_mₑ": 1.2, "effective_density_of_conduction_states_at_300_K_per_cm3": 3.2e+19, "conduction_bottom_at": "zone-boundary point k = (0, 1, 0)", "distance_to_the_next_conduction_band_eV": 0.16, "hole_mass_mₑ": 1.0, "hole_masses_by_direction_mₑ": {"at 5° from a": 0.68, "along b": 1.1, "at 5° from the normal to the ab plane": 1.7}, "hole_density_of_states_mass_mₑ": 3.1, "effective_density_of_valence_states_at_300_K_per_cm3": 1.3e+20, "valence_top_at": "near k = (0.22, 0.17, 0.19)", "distance_to_the_next_valence_band_eV": 0.04}, "structure": {"cell": {"a": 7.082, "b": 12.271, "c": 6.935, "beta": 109.9}, "sites": [["Li", "2a", 0, 0, 0], ["Li", "4g", 0, 0.3404, 0], ["Y", "4h", 0, 0.1674, 0.5], ["Bi", "2d", 0, 0.5, 0.5], ["Se", "4i", 0.2453, 0, 0.7548], ["Se", "8j", 0.2454, 0.1696, 0.2454]], "relaxed_in": "r²SCAN", "starting_structure": "a calculated one from the Alexandria database"}, "ground_state": {"method": "r²SCAN", "program": "dft", "energy_above_hull_meV_per_atom": 4, "magnetic_order": "none"}, "run_times": {"this_property": ["r²SCAN single point with band energies, 6 runs (12 atoms, 36 k-points): from 7 s (bands at 64 k-points) to 37 s (bands at 320 k-points) on 16 vCPUs (Intel Xeon), summing to 2.2 min.", "r²SCAN single point with band energies (12 atoms, 36 k-points, bands at 1 k-point): 7 s on 4 vCPUs (Intel Xeon).", "BoltzTraP2, band interpolation and Boltzmann transport (12 atoms, 8 bands, 715 irreducible k-points): 31 s on 4 vCPUs (Intel Xeon).", "Together these used 38 vCPU-minutes."]}}